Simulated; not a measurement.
{"title": "SbCl₃(g) → SbCl₂* + Cl*, at whichever two nearby dimer atoms give the lowest path (bare Si and bare Si) on Si(001)-2×1", "sort": "dissociative adsorption", "process": "epitaxy on Si from the vapour, or its doping, pretreatment or contamination", "equation": "SbCl₃(g) → SbCl₂* + Cl*", "surface": "Si(001)-2×1: rows of dimers, eight to a cell. It is clean. The site is whichever two nearby dimer atoms give the lowest path (Si and Si), which are bare. In the equation, * marks a group on the surface.", "molecules": ["antimony trichloride"], "series": [{"series": "dissociative adsorption, as the reaction changes (crystal: Si; face: (001)-2×1; cover of the other sites: none; at whichever two nearby dimer atoms give the lowest path (bare Si and bare Si))", "what_changes": "the reaction", "here": "SbCl₃(g) → SbCl₂* + Cl*"}, {"series": "dissociative adsorption, as the crystal changes (reaction: SbCl₃(g) → SbCl₂* + Cl*; face: (001)-2×1; cover of the other sites: none; site: whichever two nearby dimer atoms give the lowest path)", "what_changes": "the crystal", "here": "Si, at whichever two nearby dimer atoms give the lowest path (bare Si and bare Si)"}], "method": {"slab": "The slab has 7 atomic layers, and was built at the bulk's r²SCAN+rVV10 lattice constants. Its lowest two layers are held, as is the underside's ending of H. The top's reconstruction and cover were chosen, and weren't tested against others. For this record DFT relaxed all but the 64 held atoms of the slab's 144 (Si₁₁₂H₃₂), in a periodic cell of 15.37 by 15.37 Å at 90° (2.36 nm²) that is 27.5 Å high.", "dft": "Plane-wave PAW DFT in our DFT code, with a cutoff of 510 eV (around which the plane waves fade out), the single k-point (0.25, 0.25), Gaussian smearing of 0.02 eV and a dipole correction. Each gas is one molecule in a box, at the same cutoff. Structures were converged on r²SCAN+rVV10's own forces, to 0.03 eV/Å unless a doubt says otherwise, by our optimiser, in which a learned potential only chooses the next point. Each energy is then a single point with a search for lower electronic states, magnetic ones included. The values in HSE06-D3(BJ), rev-vdW-DF2 and RPBE are such single points on r²SCAN+rVV10's structures, and not those methods' own minima or saddles. RPBE has no dispersion term, so can put a state that dispersion binds, as it does a large adsorbed molecule, far too high.", "search": "Paths were searched with the potential PET-MAD (PET-MAD-S 1.6, learned from r²SCAN without spin), with D3(BJ) added. From 10 choices of reacting atoms it relaxed 80 poses with the bonds half made, tried to climb from 16 of them to saddles, and drove the bonds from 10 other starts, and found 5 paths, repeats included. The choices were of these sorts: the two halves go to the two atoms of one dimer; the two halves go to neighbouring atoms of two dimers in one row; the two halves go to facing atoms of two dimer rows; the two halves go to opposite ends of two neighbouring dimers. One of the lowest paths was then tried in DFT. A lower path, or another reaction altogether, may exist. Any barrier between the gas and the path's start wasn't searched for in DFT.", "zero_point_terms": "They are harmonic, from the vibrations of 10 atoms at and around the reacting bonds, with all the others held. Each is for r²SCAN+rVV10's own states, and needn't suit a method whose value is between others. "}, "known_errors": ["This sort of step missed our check against measurements. Against 3 measured activation energies of hydrides' and HCl's sticking on Si(001) and Ge(001), with zero-point terms added and the lowest of our mechanisms for each, r²SCAN+rVV10 was off by 0.33 eV on average (98% of their mean size), and too low in each. On the same structures the error was 0.26 eV (77%) in HSE06-D3(BJ), 0.21 eV (62%) in rev-vdW-DF2, 0.19 eV (57%) in RPBE. An apparent activation energy of sticking is only a rough measure of the saddle's energy from the gas.", "In 94 random steps of this kind, a second search with two to four times the tries found a path more than 0.1 eV lower, or one with no barrier, in 6, where barriers averaged 1.0 eV. Six slower ones hadn't ended, and neither search can find a mechanism that wasn't among its routes.", "On our structures, mostly of non-metals, VASP's single points repeated 133 of r²SCAN+rVV10's barriers to 0.008 eV on average (1% of their mean size), and 159 reaction energies to 0.012 eV (1%). A finer k-mesh moved such values by under 0.01 eV on average (under 1%), and by 0.17 eV at most.", "Energies are electronic ones, extrapolated to no smearing, with no zero-point, thermal or entropy terms and no spin–orbit coupling. They hold for this slab and coverage, and the slab's size wasn't varied for this case."], "reacting_bonds": {"site_and_mechanism": "the two halves go to the two atoms of one dimer", "bonds_to_form": ["Sb145–Si11", "Cl146–Si12"], "bonds_to_break": ["Sb145–Cl146"]}, "outcome": "No barrier was found along this path. DFT followed it downhill to the reacted state. It starts 0.31 eV below the reactants apart, with the gas's nearest atom 3.7 Å from one of the surface's. The gas can also stay whole, as the adsorbed complex, and the barrier from that is unknown.", "values": [{"quantity": "barrier from the path's start to its end", "definition": "No saddle was found, in r²SCAN+rVV10. The other methods didn't test that.", "eV": {"r²SCAN+rVV10": 0.0}}, {"quantity": "adsorption energy", "definition": "The energy of the adsorbed complex less that of the reactants apart. It's negative where the gas binds, before it reacts. Only places near the reacting sites were searched.", "eV": {"r²SCAN+rVV10": -0.83, "HSE06-D3(BJ)": -0.98, "rev-vdW-DF2": -0.75, "RPBE": 0.03}, "agreement": "The slab's 3 methods with dispersion agree on the sign, and span 0.23 eV, or 28% of r²SCAN+rVV10's value.", "zero_point_term_to_add_eV": {"r²SCAN+rVV10": 0.01}}, {"quantity": "reaction energy", "definition": "The energy of the path's end less that of the reactants apart. It's negative where the step releases energy. The product is the minimum in which this path ends, and may not be the lowest.", "eV": {"r²SCAN+rVV10": -3.16, "HSE06-D3(BJ)": -3.4, "rev-vdW-DF2": -2.94, "RPBE": -1.94}, "agreement": "The slab's 3 methods with dispersion agree on the sign, and span 0.46 eV, or 15% of r²SCAN+rVV10's value. RPBE, without dispersion, has the same sign as r²SCAN+rVV10.", "zero_point_term_to_add_eV": {"r²SCAN+rVV10": 0.05}}], "notes": ["HSE06-D3(BJ)'s values are less sure, since the program warned of the surface before the step, the path's end and the adsorbed complex (dispersion reference change)."], "states": {"about": "All of these are r²SCAN+rVV10's, unless a key names another method. An atom's number is its place in the cell, and a bonded neighbour is any atom within about 1.3 times the sum of the covalent radii, which at a saddle can be a mere contact. Energies count from the surface before the step, with any arriving gas far away. Bader's charges are left out where their basins were doubtful, and on a slab with covalent bonds between like atoms, where their signs can mislead. Löwdin's are on another scale, and are too positive by the electrons that their orbitals miss, as their mean shows. A slab's gap and edges are those of the whole thin slab at its k-points, surface states and underside included, so they aren't the material's own. Those points omit Γ, so they can overstate even the slab's gap, and serve only to compare states. Where a molecule has no bound empty level, its LUMO is a state of its box. The dipole is the whole cell's, and is positive where its positive end is on top.", "in_order": [{"state": "the surface before the step", "is": "a minimum", "bonded_neighbours_Å": {"Si11": "Si12 2.34, Si23 2.39, Si27 2.39", "Si12": "Si24 2.33, Si28 2.33, Si11 2.34"}, "loewdin_charges_e": {"Si11": -0.12, "Si12": 0.24, "mean of all atoms": 0.04}, "gap_eV": {"r²SCAN+rVV10": 0.58, "HSE06-D3(BJ)": 0.96}, "band_edges_from_the_vacuum_eV": {"r²SCAN+rVV10": {"highest_filled": -5.34, "lowest_empty": -4.76}, "HSE06-D3(BJ)": {"highest_filled": -5.51, "lowest_empty": -4.55}}, "dipole_e_Å": -0.33}, {"state": "the arriving gas", "is": "a molecule of SbCl₃", "lengths_Å": {"Sb145–Cl146": 2.34}, "bonded_neighbours_Å": {"Sb145": "Cl147 2.34, Cl146 2.34, Cl148 2.34", "Cl146": "Sb145 2.34"}, "loewdin_charges_e": {"Sb145": 1.09, "Cl146": -0.29, "mean of all atoms": 0.05}, "homo_lumo_gap_eV": {"r²SCAN+rVV10": 5.18, "HSE06-D3(BJ)": 5.82}}, {"state": "the adsorbed complex", "is": "a minimum off the path, the lowest that was found with the gas whole, which may lie at another site", "energy_eV": -0.83, "lengths_Å": {"Sb145–Cl146": 2.39, "Sb145–Si10": 2.88, "Sb145–Si14": 2.9}, "bonded_neighbours_Å": {"Si10": "Si26 2.34, Si22 2.37, Si9 2.43, Sb145 2.88", "Si14": "Si26 2.35, Si13 2.36, Si30 2.38, Sb145 2.90", "Sb145": "Cl148 2.36, Cl146 2.39, Cl147 2.40, Si10 2.88, Si14 2.90", "Cl146": "Sb145 2.39"}, "loewdin_charges_e": {"Si10": 0.1, "Si14": -0.08, "Sb145": 1.1, "Cl146": -0.32, "mean of all atoms": 0.04}, "gap_eV": {"r²SCAN+rVV10": 0.56, "HSE06-D3(BJ)": 0.92}, "dipole_e_Å": -0.88, "other_bonds_since_the_reactants": "Si10–Sb145 and Si14–Sb145 formed"}, {"state": "the path's start", "is": "no minimum, but the point from which DFT's free relaxation began, as the potential's search placed it", "energy_eV": -0.31, "lengths_Å": {"Sb145–Si11": 4.21, "Cl146–Si12": 3.74, "Sb145–Cl146": 2.36}}, {"state": "the path's end", "is": "a minimum", "energy_eV": -3.16, "lengths_Å": {"Sb145–Si11": 2.61, "Cl146–Si12": 2.1, "Sb145–Cl146": 3.77}, "bonded_neighbours_Å": {"Si11": "Si23 2.34, Si27 2.36, Si12 2.39, Sb145 2.61", "Si12": "Cl146 2.10, Si24 2.36, Si28 2.36, Si11 2.39", "Sb145": "Cl147 2.37, Cl148 2.54, Si11 2.61", "Cl146": "Si12 2.10"}, "loewdin_charges_e": {"Si11": -0.02, "Si12": 0.36, "Sb145": 0.78, "Cl146": -0.25, "mean of all atoms": 0.04}, "gap_eV": {"r²SCAN+rVV10": 0.64, "HSE06-D3(BJ)": 1.03}, "dipole_e_Å": -0.06, "other_bonds_since_the_reactants": "Si7–Cl148 formed"}]}, "structures": {"about": "Positions in Å of the reacting groups and the atoms that hold them, with the vacuum along +z. The slab is periodic in its plane, so two bonded atoms may be printed a cell apart. The minima and saddles are r²SCAN+rVV10's.", "the path's start": "Si7 8.68 3.85 14.54; Si11 8.31 7.69 15.29; Si12 10.55 7.68 14.59; Si23 7.79 5.88 13.82; Si24 11.42 5.66 13.82; Si27 7.79 9.50 13.81; Si28 11.42 9.71 13.82; Sb145 9.61 8.49 19.22; Cl146 11.38 7.28 18.22; Cl147 8.83 6.78 20.61; Cl148 10.91 9.58 20.83", "the path's end": "Si7 8.63 3.89 14.79; Si11 8.48 7.61 14.85; Si12 10.88 7.65 14.90; Si23 7.82 5.74 13.60; Si24 11.43 5.66 13.77; Si27 7.76 9.58 13.78; Si28 11.42 9.68 13.81; Sb145 7.70 7.00 17.27; Cl146 11.40 7.62 16.93; Cl147 5.41 7.38 16.81; Cl148 7.62 4.49 16.85"}, "run_times": ["relaxations with the learned potential PET-MAD and D3(BJ) (144 atoms): 34 s on 8 vCPUs (AMD EPYC).", "r²SCAN+rVV10 relaxation in our DFT code, with the learned potential PET-MAD choosing the steps, 6 runs (144 to 148 atoms): 44 to 644 s each on 16 vCPUs (AMD EPYC, Intel Xeon).", "r²SCAN+rVV10 single point in our DFT code, with a search for lower electronic states, 8 runs (144 to 148 atoms): 110 to 546 s each on 16 vCPUs (AMD EPYC, Intel Xeon).", "search for the step's paths with the learned potential PET-MAD and D3(BJ) (148 atoms): 2,540 s on 16 vCPUs (Intel Xeon).", "r²SCAN+rVV10 relaxation of a molecule in our DFT code, with the learned potential PET-MAD choosing the steps (4 atoms): 27 s on 8 vCPUs (Intel Xeon).", "r²SCAN+rVV10 single point of a molecule in our DFT code, with a search for lower electronic states (4 atoms): 29 s on 8 vCPUs (AMD EPYC).", "r²SCAN+rVV10 search for saddles and their ends in our DFT code, with the learned potential PET-MAD choosing the steps (148 atoms): 1,464 s on 16 vCPUs (Intel Xeon).", "rev-vdW-DF2 single point of a molecule in our DFT code, with a search for lower electronic states (4 atoms): 31 s on 8 vCPUs (Intel Xeon).", "RPBE single point of a molecule in our DFT code, with a search for lower electronic states (4 atoms): 16 s on 8 vCPUs (Intel Xeon).", "HSE06-D3(BJ) single point of a molecule in our DFT code, with a search for lower electronic states (4 atoms): 40 s on 8 vCPUs (Intel Xeon).", "rev-vdW-DF2 single point in our DFT code, with a search for lower electronic states (144 atoms): 59 s on 16 vCPUs (AMD EPYC).", "RPBE single point in our DFT code, with a search for lower electronic states (144 atoms): 51 s on 16 vCPUs (AMD EPYC).", "HSE06-D3(BJ) single point in our DFT code, with a search for lower electronic states (144 atoms): 22 s on one H200.", "rev-vdW-DF2 single points on 2 structures in our DFT code, with a search for lower electronic states (148 atoms): 184 s on 16 vCPUs (AMD EPYC).", "RPBE single points on 2 structures in our DFT code, with a search for lower electronic states (148 atoms): 123 s on 16 vCPUs (AMD EPYC).", "HSE06-D3(BJ) single points on 2 structures in our DFT code, with a search for lower electronic states (148 atoms): 1,607 s on 16 vCPUs (Intel Xeon).", "r²SCAN+rVV10 force constants by finite differences in our DFT code, 3 runs (144 to 148 atoms): 368 to 979 s each on 16 vCPUs (AMD EPYC, Intel Xeon).", "r²SCAN+rVV10 force constants by finite differences in our DFT code (4 atoms): 115 s on 8 vCPUs (Intel Xeon).", "search for the lowest product with the learned potential PET-MAD and D3(BJ) (148 atoms): 684 s on 16 vCPUs (AMD EPYC)."]}